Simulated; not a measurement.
{"formula": "Tl2MnNp2S6", "space_group": "C2/m", "property": "refractive index and optical absorption", "method": {"name": "r²SCAN+rVV10 by independent particles, moved to HSE06's gap, without excitons, local fields, phonons or spin–orbit coupling", "program": "dft", "known_error": "We have no test on magnets, and in our tests on 54 other crystals with direct gaps over 1.2 eV, it missed the refractive index measured below the gap by 3% on average."}, "notes": ["Spin–orbit coupling, which is left out, splits a partly filled f shell, and may change the gap and this spectrum markedly.", "The onsets share the error of HSE06's gap. We have no test on such magnets, and in our tests on four magnetic dioxides of actinides HSE06 missed the measured gap by 0.3 eV on average.", "The remaining notes are on the crystal's structure and ground state.", "A partly filled 5f shell has several states in r²SCAN, and a calculation can end in one that is up to 0.1 eV per atom above the lowest, with another gap and another ranking of the magnetic orders.", "The ground state's moments on neptunium are the spins alone, without the orbital moments that spin–orbit coupling brings. The real moments on neptunium, and their order, may be quite different, or they may vanish.", "r²SCAN puts the filled 5f levels of neptunium too high and the empty ones too low, so the real gap may be much wider than r²SCAN's.", "r²SCAN+rVV10 can choose the wrong magnetic order, or give one to a crystal that really has none."], "caution": "Some of these results are doubtful; see the notes after them.", "structure": {"cell": {"a": 6.754, "b": 11.692, "c": 7.806, "beta": 106.55}, "sites": [["Tl", "4g", 0, 0.1655, 0], ["Mn", "2c", 0, 0, 0.5], ["Np", "4h", 0, 0.3337, 0.5], ["S", "4i", 0.2581, 0, 0.3092], ["S", "8j", 0.2297, 0.1657, 0.6958]], "relaxed_in": "r²SCAN+rVV10", "starting_structure": "a calculated one from the Alexandria database"}, "values": {"refractive_index_at_long_wavelengths": 2.57, "electronic_permittivity": 6.6, "refractive_index_at_589_nm": 2.97, "refractive_index_at_589_nm_by_polarisation": {"perpendicular to the ab plane": 2.71, "at 25° from a": 3.05, "at 25° from b": 3.16}, "birefringence_at_long_wavelengths": 0.132, "birefringence_at_589_nm": 0.456, "abbe_number": null, "onset_of_direct_absorption_at_1_per_μm_eV": 2.03, "onset_above_band_gap_eV": 0.03, "onset_of_direct_absorption_at_10_per_μm_eV": 3.36, "direct_absorption_at_589_nm_per_μm": 6.7, "efficiency_of_an_ideal_solar_cell_0.5_μm_thick_by_direct_absorption_percent": 21.7}, "ground_state": {"method": "r²SCAN+rVV10", "program": "dft", "energy_above_hull_meV_per_atom": 56, "magnetic_order": "antiferromagnetic"}, "notes_on_the_results": {"notes": ["Every transition is moved up by 1.11 eV, which makes the least direct gap 2.03 eV, as in HSE06. The band gap in HSE06 is 2.00 eV, and without phonons nothing is absorbed between the two.", "The transition across r²SCAN+rVV10's least direct gap is weak: its Kane energy 2|p|²/m is 0.07 eV, as a mean over polarisations. That is summed over the 2 transitions within about 0.03 eV of the lowest. The first transition at that point whose mean Kane energy is 1 eV or more lies 2.62 eV higher.", "Some polarisation reaches 1 per μm at 2.03 eV, and at 2.35 eV all of them do, a spread of 0.32 eV. The first polarisation lies at 32° from a and the last nearly perpendicular to the ab plane, 79° apart.", "Up to 9 eV, the mean ε₂, smoothed by 0.1 eV, has a peak of 9.5 at 6.1 eV.", "Light of 589 nm lies above the direct gap, so the index there is the real part of a complex one, which we haven't tested and which can change fast with the wavelength. The mean index doesn't rise from 656 nm to 486, where it is 2.83 and 2.80, so it has no Abbe number.", "Sunlight (AM1.5G) offers 14.6 mA/cm² above the band gap of 2.00 eV, of which a film 500 nm thick on a mirror, with no reflection at its front, absorbs 13.9. With only the radiative loss of a perfect absorber with that gap, a film's efficiency would be 21.7%. That is as uncertain as the absorption near the edge.", "The shift exceeds the gap that it corrects, so the strength of the absorption near the edge is uncertain. Where that absorption is strong, the index is uncertain too, even at long wavelengths. In a magnet one shift for all transitions is crude, and those within an ion's own shell, which colour many such crystals, are missing. Its magnetic order, with its orbitals, has less symmetry than the given structure, and so adds to any difference between polarisations. Domains, or warmth, would average that part out. With Tl and Np, spin–orbit coupling could lower the edge by anything from almost nothing to about 1.2 eV, and no value from this spectrum is corrected for that. If p, d or f levels of Tl and Np form a band edge, spin–orbit coupling mixes them, which can brighten a weak or forbidden transition, though not one that parity forbids, and can shrink the spread between polarisations. r²SCAN+rVV10 misplaces the f levels of Np, so the transitions from or to them are unreliable."]}, "run_times": {"this_property": ["HSE06 single point with band energies, with its SCF unconverged (22 atoms, 18 k-points, bands at 9 k-points, spin-polarised): 6.3 min on 32 vCPUs (Intel Xeon).", "HSE06 single point with band energies, 2 runs (22 atoms, 18 k-points, bands at 9 k-points, spin-polarised): 24 to 31 min each on 32 vCPUs (Intel Xeon).", "PBEsol+U single point, 2 runs (22 atoms, 6 k-points, spin-polarised): 30 s to 3.9 min each on 4 vCPUs (Intel Xeon).", "PBEsol+U search for the lowest filling of the orbitals (22 atoms, 6 k-points, spin-polarised, light settings): 4.3 min on 4 vCPUs (Intel Xeon).", "r²SCAN+rVV10 single point with independent-particle optics, with its SCF unconverged (22 atoms, 84 k-points, 164 empty bands, spin-polarised): 7.2 min on 16 vCPUs (Intel Xeon).", "r²SCAN+rVV10 single point with independent-particle optics (22 atoms, 84 k-points, 164 empty bands, k·p interpolation between the k-points, spin-polarised): 45 min on 32 vCPUs (Intel Xeon).", "r²SCAN+rVV10 single point with independent-particle optics (22 atoms, 84 k-points, 1 k-point for the optics, 92 empty bands, spin-polarised): 23 min on 16 vCPUs (Intel Xeon).", "Together these used 66 vCPU-hours."]}}